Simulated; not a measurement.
{"step": "Mo(C6H6)(CO)3* → Mo(C6H6)(CO)2* + CO*", "covered_by": "NH*, 16 in the cell, or 9.1 a nm²", "abbreviations": {"C6H6": "benzene, C6H6"}, "face": "Mo(110)", "about": "Part of a network of reactions for the thermal atomic layer deposition of Mo on itself. The slab was cut from the crystal at rev-vdW-DF2's lattice (a = 3.149 Å), and is 6.7 Å thick, with its lowest 50% of atoms held. In rev-vdW-DF2's tests of this slab with Cl, CO and an adatom, a finer k-mesh than the energies' moved an energy of adsorption by up to 0.03 eV (1.5%), a wider cell (where the site was the same) by 0.02 eV (0.8%), and more held layers by 0.02 eV (0.9%), where the percentages are of those energies' mean size. ", "method": "Plane-wave PAW DFT in our DFT code. rev-vdW-DF2 made the structures and vibrations, from starts that learned potentials proposed, and r²SCAN+rVV10, optB88-vdW and RPBE are single points on those structures. optB88-vdW is close kin to rev-vdW-DF2, so their agreement shows little. RPBE has no dispersion, so it binds large fragments too weakly, to the slab and to each other. A star marks what is adsorbed. Energies are electronic, with no zero-point energy unless they say so. PET-MAD ran with D3 dispersion. The slab is Mo100, with its lowest 50 atoms held, in a cell of 1.75 nm² by 25 Å, with a dipole correction. Its k-mesh is 2×2 shifted for structures and 3×3 for energies, which are extrapolated from a Gaussian smearing of 0.2 eV. Each energy had a search for lower electronic states. rev-vdW-DF2's also tested for a magnet, and the other methods have spin only where it found one. In a bond or a structure the slab's atoms are marked (s) and the layer's (l), and z is from the slab's highest atom under the layer alone. Atoms count as bonded within 1.22 times the sum of their covalent radii plus 0.1 Å, and hollows of different stacking aren't told apart. Wavenumbers are with the slab held still, so by the reduced mass the stretch of a bond to one of its atoms is too low, by up to about half where that atom is much the lighter. The layer is held still too, so the stretch of a heavy atom's bond to one of its light atoms can be several times too low. The layer's copies are spectators, and whatever the equation names is added to them. Every structure has that same count, which stay whole on the slab but are arranged anew, and its energy is taken against the layer alone, as its own search arranged it, which needn't be the lowest way. What is added can squeeze the spectators into the rest of a small cell, which can cost more than on a wide face at this coverage. Only a metal atom that is added, bare or in a complex, may bond to spectators, and not if one of its ligands is their like. Any other bond to one counts as another species, and so as another step. Whether such a layer would form, or last at a process's temperature, isn't tested here. Each reactant and product is at its lowest found, in a cell of its own with the whole layer. But Mo(C6H6)(CO)3* was sought by landing the free molecule, so a lower form may lie behind a barrier. A path may pass through such a form, and the values still count from the given one.", "the_layer_alone_in_rev-vdW-DF2": {"copies_by_their_bonds": {"N to 3 Mo": 11, "N to 4 Mo": 5}}, "search": "The learned potential PET-MAD began 18 scans and 40 guesses with the bonds half made, tried tops in 96 further arrangements of the spectators, and refined the lowest. DFT tried 2 of its lowest paths, and a lower one may exist. Moves between sites, of the spectators too, are taken to be faster than the step.", "known_errors": ["Against 15 barriers of small molecules on Ru, Rh, Ir and NiAl, derived from measurements (three are those of functionals that match molecular beams, one of them RPBE), the mean absolute error was 0.41 eV (46% of the mean size) in rev-vdW-DF2, 0.50 (55%) in r²SCAN+rVV10, 0.35 (39%) in optB88-vdW and 0.16 (18%) in RPBE. On average rev-vdW-DF2 put the 7 from the gas 0.56 eV (77%) too low, the 5 splittings on the surface 0.29 eV (31%) too low and the 3 recombinations 0.28 eV (22%) too high. In rev-vdW-DF2, 29 differences between them of over 0.2 eV (0.87 on average) were 58% off, and 86% had the right sign. So rev-vdW-DF2 missed our pass mark (0.2 eV and 25%, with differences under 50% off and 85% right in sign). RPBE met it. Trends between faces are barely tested. No measured case had a halogen, a precursor or a large ligand, or was on Mo or a silicide.", "In all 26 whole reactions that were checked against tabulated enthalpies (of metal halides, carbonyls and RuO₄), all four methods put the way from the gaseous precursor to the film too far uphill, by a mean 1.6 to 1.9 eV a molecule (47% to 57% of the mean size). Their spread doesn't show this error, and how it's shared among the steps is unknown.", "That check is of clean faces. Among spectators only two values were checked, water's binding among O on Ru and CO's barrier to burning among O on Rh (with 0.44 of a layer, against the measured 0.5), and the mean absolute error was 0.18 eV (20% of the mean size) in rev-vdW-DF2, 0.33 (37%) in r²SCAN+rVV10, 0.18 (21%) in optB88-vdW and 0.27 (30%) in RPBE. These are too few for a pass.", "A lower arrangement may exist. A fragment that is no step's reactant has seldom had such a start.", "Of 161 random states and tops on covered faces, a search twice as long from another seed found one lower by over 0.1 eV for 29 (18%), by 1.12 eV at most, and only a higher one for 25. It found one for 1 of the 2 that had none.", "In 14 random cases with no spin in the narrower cells, VASP's r²SCAN+rVV10 gave the saddles' heights over their two ends within 0.008 eV of this program's on average (1.0% of their mean size), and 0.04 eV at worst."], "outcome": "The top is a saddle that was converged on DFT's forces, with a negative curvature along its mode. DFT relaxations from its two sides gave the structures before and after it. Those could stop at 0.05 eV/Å, so either may be a shelf and no true minimum.", "top_above_the_reactants_eV": {"covered": {"r²SCAN+rVV10": 1.31, "optB88-vdW": 1.2, "RPBE": 1.22}, "clean": {"rev-vdW-DF2": 0.48, "r²SCAN+rVV10": 0.48, "optB88-vdW": 0.49, "RPBE": 0.55}}, "top_above_the_free_molecule_eV": {"covered": {"r²SCAN+rVV10": -3.0, "optB88-vdW": -2.29, "RPBE": 0.61, "signs": "differ, but only by RPBE's"}, "clean": {"rev-vdW-DF2": -4.84, "r²SCAN+rVV10": -5.37, "optB88-vdW": -4.57, "RPBE": -2.12}}, "rise_of_the_top_from_the_clean_face_eV": {"r²SCAN+rVV10": 2.38, "optB88-vdW": 2.28, "RPBE": 2.73, "signs": "agree"}, "entrance": "PET-MAD pressed the molecule through the layer onto the slab and lifted it off in several ways, and DFT relaxed only the highest point of the lowest one or two, with the height of its centre held and springs that keep its bonds from stretching far, which can raise it. A point whose layer then moved by over 0.8 Å is passed over, so the easiest way in may be lower. It lay 3.6 Å from the slab, and at -0.21 eV against the free molecule in rev-vdW-DF2. So no clear barrier over the gas was seen, but the potential may hide one further in.", "rates": {"about": "By transition-state theory, at kT/h over the highest in free energy of the top and the two sides, with no tunnelling, diffusion or count of equivalent paths. Where two fragments meet, a constant is per site, and is to be multiplied by both coverages. The adsorbate's atoms vibrate harmonically on a rigid slab, with imaginary modes and those under 50 cm⁻¹ raised to that, which understates the entropy of what is loosely bound. They leave out the layer's own vibrations and the entropy of its arrangements. The products apart have no energy here, so no rise to them is counted.", "°C": [200, 300, 400], "forward": {"rev-vdW-DF2_zero_point_change_to_the_top_eV": 0.01, "rev-vdW-DF2_prefactor_over_the_top_at_300_°C_per_s": "3.9e+12", "log10_rate_constant_per_s": {"rev-vdW-DF2": [-0.4, 1.9, 3.5], "r²SCAN+rVV10": [-1.5, 1.0, 2.7], "optB88-vdW": [-0.3, 2.0, 3.6], "RPBE": [-0.5, 1.8, 3.4], "range": [1.2, 1.0, 0.9], "range_without_RPBE": [1.2, 1.0, 0.9]}}, "from_the_gas": {"about": "Of an ideal gas that is trapped at every collision, and then either leaves or takes this step, on 15 sites a nm². It assumes a free way to where the path begins, which may be a ready hole in the layer, so the real chance may be orders of magnitude lower.", "collisions_per_site_and_s_at_10_Pa": [5000.0, 4600.0, 4200.0], "log10_chance_per_collision_if_the_way_in_is_free": {"rev-vdW-DF2": [0.0, 0.0, 0.0], "r²SCAN+rVV10": [0.0, 0.0, 0.0], "optB88-vdW": [0.0, 0.0, 0.0], "RPBE": [-14.4, -13.3, -12.5], "range": [14.4, 13.3, 12.5], "range_without_RPBE": [0.0, 0.0, 0.0]}}}, "in_rev-vdW-DF2": {"apart": {"Mo(C6H6)(CO)3*": "Mo to 3 Mo; C to 3 Mo (×2); O to 2 Mo (×2); O to 1 Mo; C to 4 Mo"}, "along_the_path": {"before": {"eV_against_the_top_on_the_structures_mesh": -0.18, "parting_Mo1–C16_Å": 2.22, "bonded": "Mo to 4 Mo; C to 3 Mo (×3); O to 1 Mo (×2); O to 2 Mo"}, "top": {"eV_against_the_top_on_the_structures_mesh": 0.0, "parting_Mo1–C16_Å": 2.86, "bonded": "Mo to 4 Mo; C to 3 Mo (×2); O to 1 Mo; C to 2 Mo; O to 2 Mo"}, "after": {"eV_against_the_top_on_the_structures_mesh": -0.25, "parting_Mo1–C16_Å": 3.28, "bonded": "Mo to 4 Mo; C to 3 Mo (×3); O to 1 Mo (×2); O to 2 Mo"}}, "at_the_top": {"bonds_to_the_slab_Å": {"Mo1–Mo(s)": [2.69, 3.02, 3.06, 3.22], "C14–Mo(s)": [2.18, 2.27, 2.28], "O15–Mo(s)": [2.06], "C16–Mo(s)": [2.0, 2.48], "C18–Mo(s)": [2.17, 2.2, 2.28], "O19–Mo(s)": [2.09, 2.2]}, "own_bonds_Å": {"Mo1–C2": 2.41, "Mo1–C4": 2.35, "C2–C4": 1.4, "Mo1–C6": 2.31, "C4–C6": 1.43, "Mo1–C8": 2.36, "C6–C8": 1.42, "Mo1–C10": 2.38, "C8–C10": 1.41, "Mo1–C12": 2.38, "C2–C12": 1.42, "C10–C12": 1.43, "Mo1–C14": 2.06, "C14–O15": 1.32, "C16–O17": 1.2, "Mo1–C18": 2.13, "C18–O19": 1.39}, "bader_charge_e": -2.54, "bader_charges_e": {"Mo1": 1.04, "C2": -0.08, "C4": -0.09, "C6": -0.11, "C8": -0.07, "C10": -0.1, "C12": -0.11, "C14": -0.14, "O15": -1.09, "C16": 0.4, "O17": -1.17, "C18": -0.32, "O19": -1.04}, "work_function_eV": {"the_layer_alone": 3.08, "with_it": 3.13}, "wavenumbers_cm-1": "36i 72 79 83 124 131 164 192 229 255 295 306 334 342 349 372 378 398 410 425 434 454 458 467 529 568 586 592 609 741 807 837 863 920 939 941 965 987 993 1004 1111 1128 1140 1167 1312 1366 1423 1425 1460 1484 1661 3095 3102 3105 3112 3115 3131", "to_the_nearest_spectators_Å": ["O17–H(l) 2.31", "O19–N(l) 2.53", "O15–N(l) 2.58"], "structure_Å": "Mo1 0.00 0.00 2.22; C2 0.23 -1.25 4.27; H3 0.55 -2.28 4.34; C4 1.18 -0.22 4.23; H5 2.24 -0.46 4.27; C6 0.78 1.14 4.06; H7 1.52 1.93 4.00; C8 -0.60 1.43 3.99; H9 -0.94 2.46 3.87; C10 -1.56 0.40 3.96; H11 -2.61 0.65 3.82; C12 -1.15 -0.96 4.06; H13 -1.88 -1.77 4.03; C14 1.92 0.01 1.46; O15 3.05 0.39 2.04; C16 -0.50 -2.76 1.67; O17 -0.30 -3.48 2.61; C18 -0.71 1.80 1.31; O19 -2.05 2.09 1.52; Mo(s) -0.93 -1.80 -0.03; Mo(s) -2.02 0.65 0.00; Mo(s) 1.71 -1.58 -0.01; Mo(s) 0.71 1.00 -0.18; Mo(s) 3.50 0.91 0.09; Mo(s) 0.23 -4.29 -0.15; Mo(s) -0.16 3.53 -0.07; Mo(s) -2.87 3.44 -0.01; H(l) -1.03 -5.56 1.92; N(l) -1.49 4.53 1.17; N(l) 5.02 1.81 1.15"}}, "doubts": ["Some of these results are doubtful; see the notes after them."], "notes_on_the_results": {"doubts": ["On PET-MAD 14 of 112 starts of Mo(C6H6)(CO)3* on the clean face broke up, so it may split as it lands. Its state is only the lowest that stayed whole."]}, "run_times": ["a search for a fragment's layers with the learned potential PET-MAD (158 atoms): 1,638 s on 16 vCPUs (AMD EPYC).", "anneals by molecular dynamics, and relaxations with a learned potential, and not DFT (132 atoms): 91 s on one shared H100.", "relaxations with a learned potential, and not DFT (132 atoms): 2 s on one shared H100.", "rev-vdW-DF2 relaxation of a slab in our DFT code, 5 runs (132 atoms): 108 to 346 s each on 16 vCPUs (AMD EPYC, Intel Xeon).", "rev-vdW-DF2 single point on a slab in our DFT code, with a search for lower electronic states, 3 runs (132 atoms): 90 to 723 s each on 16 vCPUs (AMD EPYC).", "a search for a fragment's poses with the learned potential PET-MAD (119 atoms): 2,247 s on 16 vCPUs (AMD EPYC).", "a search for a step's saddles with the learned potential PET-MAD, 2 runs (119 to 151 atoms): 1,753 to 6,227 s each on 16 vCPUs (AMD EPYC, Intel Xeon).", "a search for a fragment's poses among spectators with the learned potential PET-MAD (151 atoms): 2,363 s on 16 vCPUs (Intel Xeon).", "rev-vdW-DF2 search for a saddle and its ends in our DFT code, with the learned potential PET-MAD choosing the steps (151 atoms): 5,759 s on 16 vCPUs (Intel Xeon).", "r²SCAN+rVV10 single point on a slab in our DFT code, with a search for lower electronic states, 2 runs (132 to 151 atoms): 310 to 503 s each on 16 vCPUs (AMD EPYC).", "optB88-vdW single point on a slab in our DFT code, with a search for lower electronic states, 2 runs (132 to 151 atoms): 178 to 181 s each on 16 vCPUs (AMD EPYC, Intel Xeon).", "RPBE single point on a slab in our DFT code, with a search for lower electronic states, 2 runs (132 to 151 atoms): 109 to 142 s each on 16 vCPUs (AMD EPYC).", "a run of our DFT code that needed more memory (151 atoms): 1,000 s on 16 vCPUs (Intel Xeon).", "rev-vdW-DF2 single point on a slab in our DFT code, with a search for lower electronic states (151 atoms): 299 s on 32 vCPUs (AMD EPYC).", "rev-vdW-DF2 force constants of an adsorbate by finite differences in our DFT code, 4 runs (151 atoms): 1,018 to 3,882 s each on 16 vCPUs (AMD EPYC, Intel Xeon)."]}